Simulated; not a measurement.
{"material": "amorphous Hf₅₉Al₄₁ oxynitride with 24% N", "family": "amorphous high-κ oxides", "design": {"base": "Al", "second": "Hf", "second_percent": 59, "third": null, "third_percent": 0, "fourth": null, "fourth_percent": 0, "nitrogen": 24}, "nominal_atomic_percent": {"Al": 15.75, "Hf": 22.67, "N": 14.78, "O": 46.8}, "method": "One cell of this glass, which learned potentials quenched from the melt and DFT then relaxed. One cell's values scatter about the glass's. Springs kept the hot anions from pairing. So fast a quench leaves more disorder than a real glass has, and the composition may really crystallise or unmix. VASP then calculated the cells in r²SCAN+rVV10 at one k-point, without spin. A cell counts as relaxed if no force is over 0.15 eV/Å. A learned potential proposes how the ions follow a strain or a field, and directions in which it slides are pinned. That can leave one cell's modulus a fifth too high. The moduli are Voigt's averages, an upper bound. Neighbours are counted within 1.32 times the cation's usual distance to its three nearest anions, and their means are over the cations. The mean bond length averages each kind of bond's median. The formation energy is from the elements' crystals and molecules, whose runs had their own cutoff and k-meshes, with no correction. The electrons' responses are plain r²SCAN's. The spectrum is of independent electrons on a finer mesh, with the empty bands raised by HSE06's shift. Tauc's line is fitted where α is 30,000 to 200,000 per cm, and no gap is given where it ends well below the cells' lowest transitions. The index is at 633 nm, from ε∞ in a finite field, with that spectrum's dispersion.", "check_against_measurements": {"summary": "Against measurements on dense films and bulk glasses of oxides and oxynitrides, this method's mean error, and its root-mean-square error in a change, were: density 1% low and 5% (45 cases); Young's modulus 18% low and 21% (29 cases); index 1% high and 3% (34 cases); dielectric constant κ 3% low and 37% (76 cases); Tauc gap 13% low and 23% (31 cases, and 1 with no value). Over amorphous materials of all sorts, they were 1% high and 2% for 50 bond lengths, and 1% high and 13% for 53 coordination numbers. No formation energy or thermal conductivity was compared.", "properties": {"density": {"bar": "met", "least_change_taken_as_resolved": "12%"}, "Young's modulus": {"bar": "missed, with an error in a change of 21% (23% among films), against a bar of 11% and 64% for predicting no change", "least_change_taken_as_resolved": "26%"}, "refractive index": {"bar": "missed, with an error in a change of 4.1% among films, against a bar of 3.5% and 19% for predicting no change", "least_change_taken_as_resolved": "7%"}, "dielectric constant κ": {"bar": "missed, with an error in a change of 37% (45% among films), against a bar of 15% and 90% for predicting no change", "least_change_taken_as_resolved": "57%"}, "Tauc gap": {"bar": "missed, with an error in a change of 23%, against a bar of 9% and 39% for predicting no change", "least_change_taken_as_resolved": "26%"}, "mean bond length": {"bar": "missed, with an error in a change of 2.7% among films, against a bar of 2% and 22% for predicting no change", "least_change_taken_as_resolved": "4%"}, "mean coordination number": {"bar": "missed, with an error in a change of 13% (15% among films), against a bar of 10% and 69% for predicting no change", "least_change_taken_as_resolved": "17%"}}}, "atoms_in_the_cell": {"Al": 16, "Hf": 22, "N": 14, "O": 47}, "density_g_per_cm3": 7.664, "youngs_modulus_gpa": 158.539, "mean_coordination": 5.526, "mean_bond_length_angstrom": 2.027, "formation_energy_ev_per_atom": -3.023, "bulk_modulus_gpa": 114.266, "shear_modulus_gpa": 62.478, "failures": [], "structure_from_the_learned_potential": {"cubic_cell_side_angstrom": 10.501, "positions_angstrom": {"Al": [[8.588, 7.507, 10.217], [10.085, 6.622, 7.808], [4.261, 8.95, 7.41], [7.422, 9.97, 6.652], [7.539, 2.295, 7.565], [4.044, 4.001, 10.131], [4.299, 0.841, 5.617], [3.394, 7.867, 1.517], [5.789, 8.936, 10.214], [2.835, 6.082, 7.761], [1.599, 0.206, 1.078], [4.171, 8.354, 4.513], [6.653, 1.238, 4.399], [3.934, 1.086, 0.127], [9.979, 0.555, 3.687], [5.789, 6.174, 0.98]], "Hf": [[6.493, 5.901, 3.865], [1.691, 3.232, 5.605], [1.422, 2.995, 2.019], [1.91, 9.237, 5.79], [9.224, 8.314, 4.959], [7.747, 2.724, 1.941], [10.286, 3.296, 8.851], [1.703, 5.672, 0.23], [7.438, 4.583, 9.395], [1.149, 6.13, 4.819], [6.375, 7.0, 7.284], [10.073, 0.928, 6.999], [7.354, 8.837, 2.322], [9.096, 5.53, 2.111], [5.218, 4.049, 6.401], [4.251, 3.652, 2.814], [8.794, 0.131, 9.915], [2.746, 1.455, 8.195], [4.264, 0.107, 2.739], [8.886, 3.302, 4.818], [0.481, 8.15, 1.991], [1.198, 8.629, 9.141]], "N": [[7.814, 4.503, 3.524], [4.074, 2.352, 9.385], [8.009, 0.514, 7.978], [3.006, 4.254, 1.17], [2.361, 3.502, 3.727], [0.069, 7.237, 6.131], [7.59, 9.005, 0.183], [3.029, 1.441, 1.678], [3.412, 10.056, 4.528], [8.364, 1.673, 3.67], [3.46, 10.47, 7.035], [7.35, 6.742, 1.767], [1.164, 2.522, 7.506], [10.106, 6.792, 0.72]], "O": [[4.642, 8.303, 2.839], [8.183, 1.192, 0.843], [2.282, 5.146, 6.305], [0.234, 9.582, 0.342], [3.738, 2.526, 6.34], [4.879, 1.721, 4.054], [6.061, 0.214, 5.81], [10.341, 1.196, 9.138], [2.357, 9.327, 1.956], [6.359, 3.571, 8.018], [4.961, 10.241, 0.587], [0.464, 1.067, 2.214], [7.836, 8.248, 6.663], [0.816, 9.871, 7.429], [8.877, 10.271, 5.562], [6.325, 10.382, 3.112], [1.136, 6.479, 8.644], [4.661, 5.773, 7.399], [0.62, 3.896, 0.044], [0.487, 9.523, 4.401], [10.142, 6.884, 3.495], [2.803, 7.969, 7.656], [8.226, 4.328, 0.716], [3.028, 5.135, 9.243], [5.596, 8.743, 8.475], [9.221, 9.323, 2.829], [5.622, 4.853, 10.318], [0.224, 1.675, 5.052], [2.033, 6.742, 2.204], [9.109, 2.775, 6.837], [2.647, 7.525, 4.876], [5.068, 8.088, 6.013], [2.413, 0.136, 9.854], [5.032, 5.566, 2.422], [0.062, 4.444, 5.209], [8.348, 2.802, 9.204], [4.967, 4.587, 4.545], [5.816, 2.735, 1.84], [4.873, 7.564, 0.419], [9.68, 8.084, 8.845], [2.345, 7.714, 10.492], [10.121, 3.802, 2.603], [7.354, 6.637, 9.12], [7.43, 7.764, 4.144], [6.855, 5.599, 5.994], [6.869, 2.656, 5.739], [9.314, 5.111, 8.344]]}}, "structure_relaxed_by_dft": {"cubic_cell_side_angstrom": 10.476, "positions_angstrom": {"Al": [[8.611, 7.502, 10.113], [10.12, 6.624, 7.674], [4.279, 8.937, 7.419], [7.442, 9.914, 6.611], [7.495, 2.273, 7.533], [4.021, 3.977, 10.075], [4.279, 0.832, 5.639], [3.388, 7.813, 1.592], [5.789, 8.922, 10.206], [2.849, 6.064, 7.704], [1.603, 0.203, 1.12], [4.209, 8.343, 4.532], [6.625, 1.26, 4.416], [3.941, 1.089, 0.153], [9.938, 0.547, 3.704], [5.749, 6.159, 0.966]], "Hf": [[6.442, 5.902, 3.841], [1.714, 3.242, 5.613], [1.357, 3.007, 1.99], [1.875, 9.106, 5.787], [9.27, 8.258, 4.924], [7.681, 2.708, 1.95], [10.236, 3.326, 8.786], [1.67, 5.633, 0.178], [7.401, 4.566, 9.361], [1.317, 6.014, 4.542], [6.388, 6.987, 7.264], [10.054, 0.933, 6.958], [7.314, 8.816, 2.344], [9.024, 5.523, 2.086], [5.195, 4.043, 6.381], [4.191, 3.684, 2.803], [8.803, 0.143, 9.894], [2.647, 1.385, 8.226], [4.242, 0.118, 2.773], [8.903, 3.354, 4.788], [0.465, 8.132, 1.966], [1.227, 8.608, 9.125]], "N": [[7.748, 4.48, 3.507], [4.018, 2.318, 9.349], [8.017, 0.493, 7.951], [2.964, 4.247, 1.124], [2.25, 3.731, 3.679], [0.244, 7.273, 6.031], [7.602, 8.967, 0.19], [3.0, 1.463, 1.695], [3.413, 10.006, 4.552], [8.338, 1.684, 3.685], [3.439, 10.437, 7.044], [7.28, 6.705, 1.816], [1.141, 2.539, 7.472], [10.054, 6.773, 0.695]], "O": [[4.682, 8.292, 2.855], [8.152, 1.19, 0.838], [2.344, 5.13, 6.246], [0.23, 9.567, 0.341], [3.701, 2.52, 6.315], [4.828, 1.726, 4.068], [6.062, 0.214, 5.819], [10.363, 1.209, 9.106], [2.366, 9.299, 1.993], [6.308, 3.528, 8.02], [4.973, 10.23, 0.616], [0.445, 1.067, 2.222], [7.896, 8.193, 6.64], [0.855, 9.878, 7.435], [8.894, 10.243, 5.522], [6.311, 10.386, 3.124], [1.149, 6.462, 8.608], [4.681, 5.775, 7.411], [0.54, 3.887, 0.073], [0.514, 9.5, 4.369], [10.108, 6.834, 3.465], [2.838, 7.935, 7.687], [8.168, 4.291, 0.712], [2.989, 5.083, 9.174], [5.625, 8.729, 8.468], [9.206, 9.283, 2.808], [5.588, 4.838, 10.283], [0.263, 1.676, 5.031], [1.992, 6.696, 2.358], [9.068, 2.761, 6.809], [2.737, 7.442, 4.872], [5.105, 8.094, 6.025], [2.423, 0.073, 9.883], [4.945, 5.582, 2.397], [0.084, 4.486, 5.246], [8.331, 2.793, 9.16], [4.922, 4.59, 4.525], [5.744, 2.719, 1.829], [4.835, 7.563, 0.426], [9.705, 8.084, 8.771], [2.259, 7.662, 0.115], [10.048, 3.79, 2.662], [7.335, 6.62, 9.11], [7.412, 7.758, 4.149], [6.834, 5.569, 5.967], [6.806, 2.667, 5.734], [9.293, 5.145, 8.276]]}}, "run_times": ["melt and quench on the learned potential PET-MAD-S 1.6 (with VASP's single points, to correct its pressure), 6 runs (99 to 101 atoms): 4,730 to 13,164 s each on 4 vCPUs (AMD EPYC, Intel Xeon).", "r²SCAN+rVV10 relaxation in VASP, 6 runs (99 to 101 atoms): 284 to 522 s each on 16 vCPUs (AMD EPYC, Intel Xeon).", "r²SCAN response to a field in VASP, 4 runs (99 to 101 atoms): 1,007 to 1,410 s each on 16 vCPUs (AMD EPYC, Intel Xeon).", "r²SCAN+rVV10 force constants in VASP, 4 runs (99 to 101 atoms): 442 to 802 s each on 16 vCPUs (AMD EPYC, Intel Xeon).", "r²SCAN+rVV10 elastic constants in VASP, 6 runs (99 to 101 atoms): 790 to 1,364 s each on 16 vCPUs (AMD EPYC, Intel Xeon).", "HSE06 levels in VASP, 4 runs (99 to 101 atoms): 143 to 249 s each on 16 vCPUs (AMD EPYC, Intel Xeon).", "r²SCAN optical spectrum in VASP, 4 runs (99 to 101 atoms): 590 to 1,070 s each on 16 vCPUs (AMD EPYC, Intel Xeon)."]}